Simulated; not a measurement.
{"fragment": "Rh(C2H4)", "formula": "RhC2H4", "face": "Rh(100)", "about": "Part of a network of reactions for the thermal atomic layer deposition of Rh on itself. The slab was cut from the crystal at rev-vdW-DF2's lattice (a = 3.811 Å), and is 7.6 Å thick, with its lowest 60% of atoms held. In rev-vdW-DF2 its surface energy is 14% above that of the lowest face that was tried, (111). In rev-vdW-DF2's tests of this slab with Cl, CO and an adatom, a finer k-mesh than the energies' moved an energy of adsorption by up to 0.01 eV (0.6%), a wider cell (where the site was the same) by 0.007 eV (0.4%), and more held layers by 0.02 eV (1.1%), where the percentages are of those energies' mean size.", "method": "Plane-wave PAW DFT. rev-vdW-DF2 made the structures and vibrations, from starts that learned potentials proposed, and r²SCAN+rVV10, optB88-vdW and RPBE are single points on those structures. optB88-vdW is close kin to rev-vdW-DF2, so their agreement shows little, and RPBE has no dispersion, so it binds large fragments too weakly. A star marks what is adsorbed. Each fragment is alone in its cell on a clean face, where a film that grows is crowded and rough. Energies are electronic, with no zero-point energy unless they say so. The slab is Rh80, with its lowest 48 atoms held, in a cell of 1.16 nm² by 25 Å, with a dipole correction. Its k-mesh is 2×2 shifted for structures and 3×3 for energies, which are extrapolated from a Gaussian smearing of 0.2 eV. Each energy had a search for lower electronic states. rev-vdW-DF2's also tested for a magnet, and the other methods have spin only where it found one. Free molecules and solids were relaxed in rev-vdW-DF2 too, in cells and meshes of their own, and each method has one cutoff for them and the slab. Atoms count as bonded within 1.22 times the sum of their covalent radii plus 0.1 Å, and hollows of different stacking aren't told apart. Wavenumbers are with the slab held still, so by the reduced mass the stretch of a bond to one of its atoms is too low, by up to about half where that atom is much the lighter.", "search": "The learned potential PET-MAD relaxed 112 starts, which were made by docking it at random sites. It then tried 64 changes to the lowest. Another learned potential relaxed 144 more starts. DFT relaxed 5 of the proposed structures.", "known_errors": ["Against 9 binding energies of H, O and small molecules on Ru, Rh and Ir, derived from measurements, the mean absolute error was 0.33 eV (29% of the mean size) in rev-vdW-DF2, 0.49 (43%) in r²SCAN+rVV10, 0.33 (29%) in optB88-vdW and 0.29 (25%) in RPBE. In rev-vdW-DF2, all of them were too strong. RPBE's error is mostly that of NH₃ and two alkanes, which it binds too weakly or not at all. In rev-vdW-DF2, 7 differences between them of over 0.2 eV (0.61 on average) were 25% off, and 100% had the right sign. So rev-vdW-DF2 missed our pass mark (0.2 eV and 25%, with differences under 50% off and 85% right in sign). Trends between faces are barely tested. No measured case had a halogen, a precursor or a large ligand, or was on Mo or a compound.", "In all 26 whole reactions that were checked against tabulated enthalpies (of metal halides, carbonyls and RuO₄), all four methods put the way from the gaseous precursor to the film too far uphill, by a mean 1.6 to 1.9 eV a molecule (47% to 57% of the mean size). Their spread doesn't show this error, and how it's shared among the steps is unknown.", "A random 75 early fragments were searched again, about three times as hard and from another seed. In rev-vdW-DF2 that found a state over 0.1 eV lower (3% of a mean formation energy) in 6 of them, by at most 0.8 eV. The larger ones among them had had about 50 to 65 starts on PET-MAD, where later ones have 112."], "first_starts_that_became_something_else_on_PET-MAD": {"Rh* + C2H4*": 8, "RhH(CH2CH)*": 5, "RhH* + CH2CH*": 1}, "formation_energy_eV": {"reaction": "Rh(solid) + 2 CH4(g) → Rh(C2H4)* + 2 H2(g)", "rev-vdW-DF2": 1.65, "r²SCAN+rVV10": 1.73, "optB88-vdW": 1.58, "RPBE": 2.11, "range": "0.53 eV, 30% of their mean size (0.15 eV without RPBE)", "signs": "agree"}, "in_rev-vdW-DF2": {"bonded": "Rh to 4 Rh", "bonds_to_the_slab_Å": {"Rh1–Rh(s)": [2.53, 2.53, 2.59, 2.59]}, "own_bonds_Å": {"Rh1–C2": 2.18, "C2–H3": 1.09, "C2–H4": 1.09, "Rh1–C5": 2.11, "C2–C5": 1.41, "C5–H6": 1.09, "C5–H7": 1.09}, "bader_charge_e": 0.08, "bader_charges_e": {"Rh1": 0.11, "C2": -0.1, "H3": 0.05, "H4": 0.05, "C5": -0.12, "H6": 0.05, "H7": 0.05}, "work_function_eV": {"clean": 5.37, "with_it": 4.85}, "d_band_centre_of_the_bonded_atoms_when_clean_eV": -1.69, "largest_move_of_a_slab_atom_Å": 0.06, "wavenumbers_cm-1": "39 70 85 127 141 153 363 417 566 781 868 901 916 1178 1205 1403 1477 3006 3025 3080 3108", "poses_and_their_eV_above_it_on_the_structures_mesh": [["Rh to 4 Rh", 0.0], ["Rh to 4 Rh; C to 1 Rh (×2)", 0.2]], "structure_Å": "Rh1 0.00 0.00 1.71; C2 0.03 -1.67 3.12; H3 0.96 -2.23 2.99; H4 -0.89 -2.25 3.00; C5 0.02 -0.43 3.78; H6 0.94 -0.01 4.19; H7 -0.91 -0.03 4.20; Rh(s) 1.38 1.31 0.05; Rh(s) 1.37 -1.42 0.04; Rh(s) -1.38 1.31 0.05; Rh(s) -1.38 -1.42 0.04"}, "run_times": ["a search for a fragment's poses with the learned potential PET-MAD (87 atoms): 794 s on 16 vCPUs (Intel Xeon).", "relaxations with a learned potential, and not DFT (87 atoms): 19 s on one shared H100.", "rev-vdW-DF2 relaxation of a slab, 6 runs (80 to 87 atoms): 67 to 524 s each on 16 vCPUs (AMD EPYC, Intel Xeon).", "rev-vdW-DF2 single point on a slab, with a search for lower electronic states, 3 runs (80 to 87 atoms): 36 to 509 s each on 16 vCPUs (AMD EPYC).", "r²SCAN+rVV10 single point on a slab, with a search for lower electronic states, 2 runs (80 to 87 atoms): 157 to 973 s each on 16 vCPUs (AMD EPYC, Intel Xeon).", "optB88-vdW single point on a slab, with a search for lower electronic states, 2 runs (80 to 87 atoms): 84 to 129 s each on 16 vCPUs (AMD EPYC, Intel Xeon).", "RPBE single point on a slab, with a search for lower electronic states, 2 runs (80 to 87 atoms): 91 to 153 s each on 16 vCPUs (Intel Xeon).", "rev-vdW-DF2 force constants of an adsorbate by finite differences in the DFT code, 2 runs (87 atoms): 364 to 564 s each on 16 vCPUs (AMD EPYC)."]}